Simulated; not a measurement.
{"formula": "Ba2CaF6", "space_group": "Immm", "property": "point defect", "of": {"defect": "O on F's site", "site": ["F", "8l", 0, 0.2347, 0.1536]}, "method": {"name": "r²SCAN supercell at one k-point, searched from several starting structures in PBEsol, relaxed in VASP, given its energies by single points in our DFT code, corrected for its size, and set against HSE06's band edges", "program": "VASP 6.6.1 for the supercells' structures, with our DFT code for their energies, our DFT code for the band edges and the permittivity, and pydefect 0.10.1 for the correction", "known_error": "Twenty-four acceptors' levels were 0.26 eV from measured ones on average, and mostly too deep; formation energies were 0.5 eV off for Schottky and Frenkel pairs, nearly all in halides, and a like calculation of neutral oxygen vacancies was 0.8 eV off. All those tests but the oxygen vacancies' had VASP's energies for the supercells, and not our DFT code's. The cells weren't relaxed again in our DFT code, which would usually change the energies only slightly. A capture's relaxation and emission peak are more sensitive to that."}, "notes": ["The remaining notes are on the crystal's structure and ground state.", "The gap of a halide in r²SCAN is typically 25 to 35% too narrow, by our tests."], "caution": "Some of these results are doubtful; see the notes after them.", "structure": {"cell": {"a": 4.219, "b": 5.993, "c": 12.493}, "sites": [["Ba", "4i", 0, 0, 0.3368], ["Ca", "2a", 0, 0, 0], ["F", "4h", 0, 0.278, 0.5], ["F", "8l", 0, 0.2347, 0.1536]], "relaxed_in": "r²SCAN", "starting_structure": "a calculated one from the Alexandria database"}, "values": {"host_band_gap_eV": 8.66, "stable_charges": [3, 2, 1, 0, -1], "transition_levels": [{"charges": "+3/+2", "above_valence_band_eV": 0.07, "below_conduction_band_eV": 8.59}, {"charges": "+2/+1", "above_valence_band_eV": 0.92, "below_conduction_band_eV": 7.74}, {"charges": "+1/0", "above_valence_band_eV": 2.28, "below_conduction_band_eV": 6.38}, {"charges": "0/-1", "above_valence_band_eV": 4.02, "below_conduction_band_eV": 4.64}], "formation_energy_with_fermi_level_at_valence_band_top_eV": {"+3": null, "+2": -1.57, "+1": null, "0": 1.62, "-1": 5.64}, "formation_energy_with_fermi_level_in_mid_gap_eV": 1.31, "growth_for_these_energies": {"favours_the_defect": "most", "chemical_potentials_from_elements_at_0_K_eV": {"O": -1.1, "F": -3.7}, "in_equilibrium_with": ["the phases into which the crystal would decompose, in its place", "O₂ gas at 1000 K and 1 bar", "solid CaF₂ from the Materials Project", "solid CaO from the Materials Project"]}, "unpaired_electrons": {"+3": null, "+2": 1, "+1": null, "0": 1, "-1": 0}, "capture_of_a_carrier": {"charge_before": 0, "captures": "electron", "zero_phonon_line_eV": 4.64, "relaxation_energy_eV": null, "mean_phonon_energy_meV": null, "huang_rhys_factor": null, "classical_barrier_to_nonradiative_capture_eV": null, "emission_peak_if_radiative_eV": null, "emission_width_at_300_K_eV": null}}, "ground_state": {"method": "r²SCAN", "program": "our DFT code", "energy_above_hull_meV_per_atom": 43, "magnetic_order": "none"}, "notes_on_the_results": {"notes": ["Charges from +3 to −1 were calculated, in a supercell of 72 atoms whose images lie 10.3 Å apart. There, at one mean-value k-point, away from Γ, VASP relaxed 17 defect structures with PBEsol, and then, with r²SCAN, the best at each charge that the defect held. A relaxation stops, often at its first step in the second functional, once it is predicted to gain under 4 meV more in the first or 8 meV in the second, and that gain is counted. One that runs out of steps may have up to 50 meV left. The size correction (after Kumagai and Oba) uses a static permittivity of 7.6 to 11.1 by axis. Of two sites it is on the one that is lowest at a charge of −1, by 0.06 eV in PBEsol. Its other charges were started only there, and on another site its levels may differ.", "Aligned by the mean electrostatic potential, HSE06's valence-band top lies 1.02 eV below r²SCAN's, and its conduction-band bottom 0.39 eV above r²SCAN's, whose gap is 7.25 eV with the supercell's settings. Unless it is said below, a deep level stays put while those edges move, so its depth changes by that edge's shift.", "The formation energies and levels are from single points in our DFT code with r²SCAN, at the same k-point, on the structures that VASP relaxed: the perfect cell's and the defect's at charges of +3, +2, +1, 0 and −1. The elements' energies are our DFT code's too, as the chemical potentials are. The structures, the spins, the orbitals that decide which states count and the relaxation that follows a capture are VASP's. So are r²SCAN's own gap and band edges above, and the energy by which the perfect crystal traps a carrier, which therefore compares only roughly with the energies here.", "At a charge of −1, it has 1 Ca at 2.23 Å, 3 Ba at 2.54 to 2.56 Å and 3 F at 2.92 to 2.98 Å, where F had 1 Ca at 2.38 Å, 3 Ba at 2.64 to 2.69 Å and 3 F at 2.81 to 2.85 Å. At a charge of 0, with one unpaired electron and 90% of the atoms' spin on one O, it has 1 Ca at 2.36 Å, 3 Ba at 2.64 to 2.80 Å and 3 F at 2.76 to 2.88 Å, where F had 1 Ca at 2.38 Å, 3 Ba at 2.64 to 2.69 Å and 3 F at 2.81 to 2.85 Å. At a charge of +1, it has 3 F at 1.49 to 2.93 Å, 1 Ca at 2.48 Å and 2 Ba at 2.73 to 2.82 Å, where F had 1 Ca at 2.38 Å, 3 Ba at 2.64 to 2.69 Å and 3 F at 2.81 to 2.85 Å (of which 1 Ba is now 2.92 Å away), and lies 0.4 Å off the site, and one F atom has moved 1.0 Å towards the defect's site. At a charge of +2, with one unpaired electron and 45% of the atoms' spin on one O, it has 3 F at 1.42 to 2.79 Å and 1 Ca at 2.57 Å, where F had 1 Ca at 2.38 Å, 3 Ba at 2.64 to 2.69 Å and 3 F at 2.81 to 2.85 Å (of which 3 Ba are now 2.87 to 2.99 Å away), and lies 0.4 Å off the site, and one F atom has moved 1.1 Å towards the defect's site. At a charge of +3, it has 3 F at 1.42 to 2.87 Å and 1 Ca at 2.47 Å, where F had 1 Ca at 2.38 Å, 3 Ba at 2.64 to 2.69 Å and 3 F at 2.81 to 2.85 Å (of which 3 Ba are now 2.90 to 3.23 Å away), and lies 0.6 Å off the site, and 2 F atoms have moved 0.8 to 0.9 Å towards the defect's site.", "These energies put the crystal 43 meV per atom above its competing phases of other formulas, so it is taken as level with them, which narrows the chemical potentials' range or fixes them.", "At a charge of 0 the defect can capture an electron from the conduction-band bottom, which frees 4.64 eV. The energy that the atoms then give to phonons is too sensitive to the small forces that were left on the initial structure, so it isn't given, and nor is what follows from it. Any error in HSE06's gap passes into these energies. The electron is taken from its band's edge, though by this method it first traps itself in this crystal, by perhaps 0.68 eV, which would lower the zero-phonon line by as much.", "That near the valence-band top, and at so high a charge, (+3/+2) may not lie in the gap at all, given the error of the correction for the cell's size.", "F₂ and O₂ are taken as no richer than at 1000 K and 1 bar, and all else is at 0 K. With the Fermi level near enough to the valence-band top, or less than 3.02 eV below the conduction-band bottom, its energy is below zero, so it would form until it had pushed the Fermi level back.", "The level (+3/+2) lies inside r²SCAN's own valence band, and would leave the gap if it moved with that edge to HSE06's. The level (+2/+1) lies inside r²SCAN's own valence band, and would leave the gap if it moved with that edge to HSE06's. By this method, the last hole at a charge of +3, +2 and +1 is bound hardly more deeply, if at all, than one that traps itself in the perfect crystal, which gains 2.13 eV with its self-interaction avoided. So it may belong or pass to the host, and those charges may not be stable. Only the nearest neighbours are listed, so longer bonds may be left out. HSE06 often makes so wide a gap too narrow, by a few tenths of an eV or, in the widest, by over 2 eV, so levels may lie further from one edge or both than is given, and one just inside the true gap may be missed. The edges' error also passes into the formation energies of charged states, and of those with a shallow or localised carrier.", "With two or more holes, this defect may have a lower structure than the search found, since the atoms around it can then bond or move in more ways than were tried. So the values that this is likeliest to change aren't given, and the others are for the structures that were found."]}, "run_times": {"this_property": ["Our DFT code, r²SCAN single point (9 atoms, 64 k-points): 6 s on 4 vCPUs (Intel Xeon).", "Our DFT code, HSE06 single point with band energies (9 atoms, 48 k-points, bands at 5 k-points): 29 s on 16 vCPUs (AMD EPYC).", "Our DFT code, r²SCAN single point with band energies (9 atoms, 135 k-points, bands at 4 k-points): 9 s on 4 vCPUs (Intel Xeon).", "Our DFT code, r²SCAN DFPT Γ-point phonons, permittivity and Born charges with their ground state (9 atoms, 64 k-points, further k-points of its own for the field's response): 17 s on 16 vCPUs (AMD EPYC).", "pydefect, finite-size charge corrections, 20 runs: 2 to 3 s each on 4 vCPUs, summing to 47 s.", "Our DFT code, r²SCAN single point, 6 runs (72 atoms, 1 k-point): from 28 s (charged cell) to 79 s (spin-polarised) on 4 vCPUs (Intel Xeon), summing to 4.7 min.", "Its runs, timed or not, include those on the perfect crystal, and any on an element, but not those behind its hull of competing phases."]}}